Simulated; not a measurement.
{"formula": "K2TiCl4F", "space_group": "P4/mmm", "property": "relaxed structure and formation energy", "method": {"name": "r²SCAN+U+rVV10 (U = 1.4 eV on Ti)", "program": "dft", "known_error": "On oxides and halides with a U in our tests, it missed measured formation enthalpies by 0.03 eV per atom and volumes by 2% on average. Its competing phases and elements may have used any of our builds. Put on one zero, their energies agreed within 0.13 meV per atom in nine of ten, but about one magnetic run in fifty ended in another state."}, "notes": ["A learned potential took the relaxation's first steps, and DFT finished it. No distortion of lower symmetry was looked for, except any that an order of spins or orbitals brings, so the crystal may be unstable against one.", "The hull is built from a list of measured and predicted phases of these elements, in the same method. Most of those were relaxed by a learned potential and then loosely by DFT, which in a few left the potential's cell as it was.", "The energies of the metals with a U, and of O₂, F₂ and Cl₂, each have a shift that is fitted to measured formation enthalpies.", "In our tests on fluorides of Cr and Co, the method favoured the metal's higher valence by about 0.2 eV per metal atom, which bears on the energy above the hull.", "The formation energy is relative to bcc K, Ti's fitted energy, Cl₂'s fitted energy and F₂'s fitted energy.", "Our list of phases has no other structure of this formula, so none was compared.", "Its gap is called direct or indirect in the zone of the magnetic cell, which is twice as large as the crystal's primitive cell and folds its bands.", "In our tests on five chlorides and bromides, the gap in r²SCAN with a U was up to 1.5 eV too narrow. We have tested no fluoride, whose gap may be several eV too narrow.", "r²SCAN+U+rVV10 can choose the wrong magnetic order, or give one to a crystal that really has none.", "A U can give moments to a compound with one d electron that really has none, as it does the metal SrVO₃, and VO₂, whose ions really pair."], "caution": "Some of these results are doubtful; see the notes after them.", "structure": {"cell": {"a": 7.214, "c": 3.939}, "sites": [["K", "2e", 0, 0.5, 0.5], ["Ti", "1a", 0, 0, 0], ["Cl", "4j", 0.2382, 0.2382, 0], ["F", "1b", 0, 0, 0.5]], "relaxed_in": "r²SCAN+U+rVV10 (U = 1.4 eV on Ti)", "before_relaxation": {"source": "a calculated one, made by putting other elements into a structure from the Materials Project or the Crystallography Open Database and relaxing it with the learned potential PET-OMat", "space_group": "P4/mmm", "cell": {"a": 7.39, "c": 4.016}, "sites": [["K", "2e", 0, 0.5, 0.5], ["Ti", "1a", 0, 0, 0], ["Cl", "4j", 0.233, 0.233, 0], ["F", "1b", 0, 0, 0.5]]}}, "values": {"formation_energy_eV_per_atom": -2.422, "energy_above_hull_meV_per_atom": 0, "band_gap_eV": 1.92, "gap_is_direct": false, "least_direct_gap_eV": 1.94, "density_g_per_cm3": 2.32, "volume_Å3_per_atom": 25.62, "magnetic_order": "antiferromagnetic", "kind_of_order_is_decided_in_this_method": true, "net_moment_μB_per_formula_unit": 0.0, "dimensions_of_bonding": 3, "is_polar": false, "nearest_neighbours_Å": {"Ti–F": 1.97, "Ti–Cl": 2.43, "K–Cl": 3.22}, "neighbours": {"K": "8 Cl at 3.22 Å [KCl₈ cube]", "Ti": "2 F at 1.97 Å (180° apart) and 4 Cl at 2.43 Å [TiF₂Cl₄ octahedron]", "Cl": "1 Ti at 2.43 Å and 4 K at 3.22 Å", "F": "2 Ti at 1.97 Å (180° apart)"}, "shortest_distances_of_other_pairs_Å": {"K–F": 3.61, "K–K": 3.94, "Ti–Ti": 3.94}, "lowest_mixture_of_other_formulas": [{"formula": "K3TiCl6", "space_group": "P2_1/c", "share_of_atoms": 0.833, "formation_energy_eV_per_atom": -2.157, "structure_is_from": "the Materials Project"}, {"formula": "TiF3", "space_group": "C2/c", "share_of_atoms": 0.167, "formation_energy_eV_per_atom": -3.678, "structure_is_from": "the Materials Project"}], "energy_above_that_mixture_meV_per_atom": -12}, "notes_on_the_results": {"notes": ["The lowest orders that were compared lie within 1 meV per magnetic atom of each other, so in this method the crystal would order only below about 10 K, if at all, unless other pairs of spins couple more strongly.", "Through its 4 Cl and 2 F, Ti shares corners with 2 Ti (Ti–F–Ti 180°). That count leaves out K.", "Occupations of the d shells' natural orbitals, out of 1 for each spin, with U = 1.4 eV on Ti: Ti, majority 0.99, 0.24, 0.21, 0.10 × 2 and minority 0.24, 0.18, 0.09 × 2, 0.07.", "The electrons with a U may settle in several states, and this is the lowest that a search found in this cell."]}, "run_times": {"relaxation_and_ground_state": ["The learned potential PET-MAD, first guess at the structure, which DFT may not use (8 atoms): 10 s on 4 vCPUs (AMD EPYC).", "r²SCAN+U+rVV10 single point, 16 runs: from 4 s (8 atoms, 48 k-points, light settings) to 34 s (16 atoms, 32 k-points, spin-polarised, light settings) on 4 vCPUs, summing to 3.5 min.", "r²SCAN+U+rVV10 single point (16 atoms, 96 k-points, spin-polarised): 8 s on 16 vCPUs (Intel Xeon).", "r²SCAN+U+rVV10 search for the lowest filling of the orbitals, 2 runs (spin-polarised, light settings): 23 s (16 atoms, 2×2×2 k-mesh) and 61 s (8 atoms, 12 k-points) on 4 vCPUs (Intel Xeon).", "r²SCAN+U+rVV10 relaxation (8 atoms, 48 k-points, spin-polarised, 4 steps): 16 s on 4 vCPUs (Intel Xeon).", "r²SCAN+U+rVV10 single point with band energies, 2 runs (16 atoms, 96 k-points, spin-polarised): 16 s (bands at 7 k-points) and 42 s (bands at 34 k-points) on 16 vCPUs (Intel Xeon).", "Together these used 39 vCPU-minutes."]}}